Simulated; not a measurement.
{"formula": "NaTi2O4", "space_group": "Pnma", "property": "electric field gradients and quadrupole couplings", "method": {"name": "r²SCAN+U (U = 1.4 eV on Ti)", "program": "dft", "known_error": "In our tests on 74 crystals, none a known magnet or with a U, 83 quadrupole couplings lay typically 10% from the measured ones, but small ones can be far off, and in four salts with nearly degenerate d orbitals Fe's Mössbauer splittings were mostly 1.6 to 3 times too large."}, "notes": ["The gradients are for atoms at rest. Vzz is the tensor's principal value of largest size. A coupling is the size of eQVzz/h, for the isotope's tabulated quadrupole moment Q (Stone, IAEA, INDC(NDS)-0833, 2021). A site's number counts its element's sites in the structure's order.", "The gradients are those of the magnetic state, whose order, uneven filling of the orbitals or slight distortion can give a site a gradient or an asymmetry that the structure's symmetry forbids. Where it makes a site's atoms differ, the largest is given. An NQR line leaves out the hyperfine field of that order, which would split it.", "The remaining notes are on the crystal's structure and ground state.", "A real form can lie above another if it is made at high pressure or temperature. DFT can also misrank two forms, as r²SCAN puts rutile above anatase, and hcp Co above bcc.", "r²SCAN+U can choose the wrong magnetic order, or give one to a crystal that really has none.", "A U can give moments to a compound with one d electron that really has none, as it does the metal SrVO₃, and VO₂, whose ions really pair."], "caution": "Some of these results are doubtful; see the notes after them.", "structure": {"cell": {"a": 9.263, "b": 2.957, "c": 10.755}, "sites": [["Na", "4c", 0.2442, 0.25, 0.1519], ["Ti", "4c", 0.0665, 0.25, 0.3894], ["Ti", "4c", 0.0808, 0.25, 0.8953], ["O", "4c", 0.0792, 0.25, 0.5697], ["O", "4c", 0.2888, 0.25, 0.8486], ["O", "4c", 0.3878, 0.25, 0.5215], ["O", "4c", 0.4797, 0.25, 0.2806]], "relaxed_in": "r²SCAN+U (U = 1.4 eV on Ti)", "starting_structure": "a measured one from the Crystallography Open Database"}, "values": {"sites": {"Na": {"Vzz_1e21_V_per_m2": -0.44, "asymmetry": 0.38, "Vzz_axis": "at 52° to its shortest bond (to O)", "isotope": "23Na", "quadrupole_coupling_size_MHz": 1.1, "highest_NQR_line_MHz": 0.563}, "Ti1": {"Vzz_1e21_V_per_m2": -1.9, "asymmetry": 0.95, "isotope": "49Ti", "quadrupole_coupling_size_MHz": 11.3, "highest_NQR_line_MHz": 2.19}, "Ti2": {"Vzz_1e21_V_per_m2": 2.34, "asymmetry": 0.33, "isotope": "49Ti", "quadrupole_coupling_size_MHz": 14.0, "highest_NQR_line_MHz": 2.96}, "O1": {"Vzz_1e21_V_per_m2": -0.96, "asymmetry": 0.84, "isotope": "17O", "quadrupole_coupling_size_MHz": 0.595, "highest_NQR_line_MHz": 0.162}, "O2": {"Vzz_1e21_V_per_m2": 0.71, "asymmetry": 0.8, "isotope": "17O", "quadrupole_coupling_size_MHz": 0.442, "highest_NQR_line_MHz": 0.121}, "O3": {"Vzz_1e21_V_per_m2": -1.08, "asymmetry": 0.05, "isotope": "17O", "quadrupole_coupling_size_MHz": 0.67, "highest_NQR_line_MHz": 0.201}, "O4": {"Vzz_1e21_V_per_m2": 1.38, "asymmetry": 0.76, "isotope": "17O", "quadrupole_coupling_size_MHz": 0.852, "highest_NQR_line_MHz": 0.235}}}, "ground_state": {"method": "r²SCAN+U", "program": "dft", "energy_above_hull_meV_per_atom": 7, "magnetic_order": "ferromagnetic", "kind_of_order_is_decided_in_this_method": false}, "notes_on_the_results": {"notes": ["At Ti1, Ti2, O1, O2, O3 and O4, a coarser mesh of k-points may change the gradient by up to a quarter, or by 0.04 × 10²¹ V/m² where it is small.", "Where the asymmetry is near 1, Vzz's sign and axis say little.", "The remaining notes are on the crystal's structure and ground state.", "The crystal lies 7 meV per atom above another structure of this formula, one from the Materials Project in space group P2_1/c, which starts out like this one and relaxes to a lower minimum.", "The magnetic order is undecided, since the lowest states are too close to rank with confidence.", "The electrons with a U may settle in several states, and this is the lowest that a search found in this cell.", "The ground state's Fermi level lies about 1.0 eV above a gap of about 2.3 eV, with 4 electrons between them for every 28 atoms.", "The crystal comes out as a metal with its U, which suits insulators: a U favours moments, and an order of charges or orbitals that would open a gap can be missed."]}, "run_times": {"this_property": ["r²SCAN+U single point with electric field gradients, 2 runs (28 atoms, spin-polarised): 54 s (360 k-points) and 60 s (180 k-points) on 16 vCPUs (AMD EPYC)."]}}